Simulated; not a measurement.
{"formula": "Sr4GeN4", "space_group": "P2_1/c", "property": "band gap under pressure", "method": {"name": "r²SCAN, from cells of slightly less and more volume with the shape and atoms relaxed, at 0 K", "program": "dft", "known_error": "In our tests of r²SCAN on nine mostly stiff crystals without moments, the gap's dE/d ln V was on average 1.0 eV from the measured one and its dE/dP 7 meV per GPa, though a soft crystal's error per GPa can be many times that."}, "notes": ["The remaining notes are on the crystal's structure and ground state.", "The gap in r²SCAN is typically 20 to 30% too narrow, by our tests."], "caution": "Some of these results are doubtful; see the notes after them.", "structure": {"cell": {"a": 9.773, "b": 6.408, "c": 11.683, "beta": 115.85}, "sites": [["Sr", "4e", 0.044, 0.081, 0.3753], ["Sr", "4e", 0.1548, 0.0792, 0.151], ["Sr", "4e", 0.3547, 0.6489, 0.2291], ["Sr", "4e", 0.4198, 0.2445, 0.4568], ["Ge", "4e", 0.2314, 0.6468, 0.4483], ["N", "4e", 0.0934, 0.7469, 0.511], ["N", "4e", 0.1644, 0.0708, 0.824], ["N", "4e", 0.2987, 0.6211, 0.884], ["N", "4e", 0.3979, 0.5299, 0.6047]], "relaxed_in": "r²SCAN", "starting_structure": "a calculated one from the Open Quantum Materials Database"}, "values": {"gap_slope_with_pressure_meV_per_GPa": 34.4, "gap_slope_with_log_volume_eV": -2.39, "least_direct_gap_slope_with_log_volume_eV": null, "hydrostatic_bulk_modulus_GPa": 69.5}, "ground_state": {"method": "r²SCAN", "program": "dft", "energy_above_hull_meV_per_atom": 0, "band_gap_eV": 1.22, "magnetic_order": "none"}, "notes_on_the_results": {"notes": ["With 2% less and more volume (steps of 0.02 in ln V), and the shape and atoms relaxed, the pressure changes by +1.47 and −1.31 GPa, which is a bulk modulus of 69.5 GPa. Each 1% of volume changes a by 0.17%, b by 0.38% and c by 0.45%, and the angles too.", "The r²SCAN gap changes by +50 meV when squeezed and by −46 meV when stretched, so dE/d ln V is −2.39 eV and dE/dP is 34.4 meV per GPa.", "The least direct gap changes by +66 meV when squeezed and by −77 meV when stretched. Those make no single slope. The squeezed side alone gives a dE/d ln V of −3.32 eV and the stretched side −3.83, and neither counts as a result.", "The remaining notes are on the crystal's structure and ground state.", "Learned potentials relaxed some other structures of this formula and put them higher, and DFT didn't calculate them, so one may still be lower."]}, "run_times": {"this_property": ["r²SCAN relaxation in a fixed cell, 7 runs (36 atoms, 72 k-points): from 24 s (3 steps) to 2.4 min (5 steps) on 16 vCPUs, summing to 9.5 min.", "r²SCAN single point with band energies, 3 runs (36 atoms, 18 k-points, bands at 36 k-points): 12 to 42 s each on 16 vCPUs, summing to 78 s.", "Together these used 2.9 vCPU-hours."]}}